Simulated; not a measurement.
{"what": "The least recoil energy that knocks O off a surface, as in sputtering and in the ion step of plasma atomic layer etching", "surface": "bare cubic TaN(100), then modified (added O: 2 in the cell, or 2.6 per nm²)", "kick": "It's given to the O atom, along the outward normal.", "series": "Other records change the material, its ending, the modifier, its coverage, the kicked atoms or the angle.", "method": "Born–Oppenheimer molecular dynamics in plane-wave PAW DFT, with r²SCAN in VASP, a cutoff of 400 eV and no dipole correction. It has a shifted 2×2 mesh, Gaussian smearing of 0.2 eV, whose free energy it follows, and the PAW files N, O and Ta_pv.", "search": "The kicked atoms are given one common velocity, and the rest start still, at 0 K. Velocity Verlet moves them on VASP's forces, with no thermostat and a time step that keeps each move under about 0.1 Å. As bonds stretch, the electrons are solved again from spin-polarised starts, and a lower state is taken. A trial near the threshold then goes back to about where that state became the lower. The energy that it still gains is added to the outward motion of the kicked atoms and their ligands. A trial ends once the leading atom has turned back, or has come clear, with whatever it carries, by 2.5 Å more than the covalent radii's sum and at least 4 Å, or by 0.8 Å less once it's over the whole slab and pulled by under 0.2 eV/Å. One that does neither in 1.6 ps or 700 steps, or that nears the slab's next image, counts as not leaving. One that is clear counts as leaving if it has energy to spare. That is its kinetic energy along the normal, less the binding that remains and the numerical drift of the total energy, of which a hot molecule, or one with atoms that weren't kicked, is charged only its rise's share. The binding comes from the slab and the fragment calculated apart, each neutral and as it stands. Kicks are tried until one that takes it off and one that doesn't lie within 6%. That assumes that a stronger kick never does less, which can fail where the atom runs into others or can take them with it. Where that seemed likely, a weaker kick was tried too.", "limits": "This is one site and one direction, and counts only the first flight. What leaves is taken to be neutral, and the electrons stay in their lowest state that was found. Their total spin is free to change, which a real flight may be too quick for, and would then cost more. There are no vibrations, which would spread the threshold, and no spin–orbit coupling, which would lower it for a heavy open-shell atom. It isn't the ion energy at which sputtering begins, since an ion passes on only part of its energy, and that has to be turned outwards.", "check_against_measurements": "Three thresholds in r²SCAN were checked against electron-beam damage. A threshold's largest part is the energy to free an atom, which was checked by 24 elements' cohesive energies, without zero-point or spin–orbit terms. In r²SCAN those are a mean of 0.36 eV (6%) off, and the differences between elements 0.51 eV (25%), of which 94% have the right sign. The three thresholds meet the marks that were set beforehand, and those differences miss theirs, of 20%. Neither check has a surface of this sort, so it's unchecked.", "slab": "Ta₃₂N₃₂O₂, over 77 Å². The slab was cut from the bulk crystal, with 4 atomic layers. The lowest 2 are held at the bulk's places. The modified layer is the lowest, in r²SCAN+rVV10 in our DFT code, of those that learned potentials proposed after 4,895 trial structures. A plasma leaves a layer that is less ordered, and often thicker. A search found a rearranged form of the unmodified surface that r²SCAN+rVV10 puts 0.93 eV a cell lower, which wasn't used. Its lattice is r²SCAN+rVV10's, from our DFT code. Its free atoms were relaxed in r²SCAN in VASP, to a largest force of 0.03 eV/Å.", "threshold_in_r²SCAN": {"eV": 8.97, "between_eV": [8.762, 9.244], "found": "where the spare energy vanishes, by interpolation", "the_O_leaves_just_above_it_as": "O", "ratio_to_the_frozen_removal_energy": 1.04}, "doubts": ["Some of these results are doubtful; see the notes after them."], "the_kicked_atoms": {"about": "In r²SCAN, before the kick. Bonds are judged by distance, up to 1.25 times the covalent radii's sum, but none is counted between a compound's cations, and only one for an H on a non-metal. Bader's charges scatter by about 0.1 e between like atoms.", "kicked_mass_Da": 16.0, "depth_of_the_O_under_the_highest_atom_Å": 0.0, "bonds_to_the_rest_Å": {"O–Ta": [1.72]}, "Bader_charges_e": {"the_kicked_O": -0.92, "mean_of_the_atoms_that_hold_it": {"Ta": 2.42}}, "the_slab's_moment_μB": 3.76}, "frozen_removal_energy": {"about": "The energy to take the kicked atoms far away with every atom frozen, theirs and the slab's, as single points on the r²SCAN structure. The slab and the free atoms are each neutral, and each the lowest that a few starting spins led to. The other methods start from r²SCAN's electronic states, and only rVV10 has long-range dispersion. Nothing relaxes, so it's more than a desorption energy.", "eV": {"r²SCAN": 8.63, "r²SCAN+rVV10": 8.68, "PBEsol": 9.12, "RPBE": 8.36}, "the_methods": "agree that it costs energy", "spread_eV": 0.77, "spread_%_of_r²SCAN's": 8.9, "moments_in_r²SCAN_μB": {"free O": 2, "the slab that is left": 1.58}, "note": "The slab that is left has 1.1 μB in PBEsol and 1.3 μB in RPBE."}, "trials_in_r²SCAN": [{"kick_eV": 8.762, "outcome": "O comes clear, but would fall back", "after_fs": 89, "steps_calculated": 49, "highest_rise_Å": 2.78, "kinetic_energy_along_the_normal_eV": 0.08, "binding_that_remains_eV": 0.25, "spare_eV": -0.23, "gained_by_changes_of_spin_state_eV": 0.06, "drift_of_the_total_energy_%_of_the_kick": 0.6}, {"kick_eV": 9.244, "outcome": "O leaves", "after_fs": 62, "steps_calculated": 42, "highest_rise_Å": 2.86, "kinetic_energy_along_the_normal_eV": 0.62, "binding_that_remains_eV": 0.29, "spare_eV": 0.31, "gained_by_changes_of_spin_state_eV": 0.01, "drift_of_the_total_energy_%_of_the_kick": 0.3}, {"kick_eV": 12.38, "outcome": "O leaves", "after_fs": 35, "steps_calculated": 32, "highest_rise_Å": 2.85, "kinetic_energy_along_the_normal_eV": 3.84, "binding_that_remains_eV": 0.28, "spare_eV": 3.53, "gained_by_changes_of_spin_state_eV": 0.72, "drift_of_the_total_energy_%_of_the_kick": 0.2}], "the_slowest_flight_that_left": {"about": "In r²SCAN, after the kick of 9.244 eV. The rise, the kinetic energy and the pull are along the normal, for the centre of mass of the kicked atoms with any ligands that hung on them, less any that have broken away. Their moment is that within the PAW spheres, which hold only part of it.", "columns": ["fs", "rise_Å", "kinetic_energy_eV", "the_cell's_potential_energy_eV", "pull_back_eV_per_Å", "moment_μB"], "rows": [[5.46, 0.53, 6.04, 3.21, 7.78, 0.0], [12.84, 1.06, 2.97, 6.19, 3.69, 0.96], [23.18, 1.58, 1.59, 7.52, 1.79, 1.2], [34.46, 2.02, 1.03, 8.11, 0.87, 1.31], [50.81, 2.54, 0.72, 8.49, 0.38, 1.37]], "hardest_pull_eV_per_Å": 7.85, "at_a_rise_of_Å": 0.44, "as_O_comes_clear": {"angle_from_the_normal_deg": 2, "kinetic_energy_of_its_sideways_motion_eV": 0.0, "kinetic_energy_of_the_slab_eV": 0.09, "largest_move_of_an_atom_of_the_slab_Å": 0.17}}, "least_energy_of_a_particle_that_could_give_the_kick": {"about": "By the kinematics of one elastic head-on collision, from the r²SCAN threshold. They hold only for one direct hit from behind the atom, as by an electron that has crossed a thin foil, and aren't thresholds for a plasma's ions.", "an_ion_eV": {"He": 14.0, "Ne": 9.09, "Ar": 11.0, "Kr": 16.7, "Xe": 23.2}, "an_electron_keV": 61.7}, "tests_of_the_method": {"The frozen removal energy in r²SCAN on a shifted 4×4 mesh": {"eV": 8.6, "difference_eV": -0.03, "difference_%": -0.4}}, "structure": {"about": "In Å, with atoms counted from 0.", "cell": [[8.774, 0.0, 0.0], [0.0, 8.774, 0.0], [0.0, 0.0, 22.8]], "symbols": ["Ta", "Ta", "Ta", "Ta", "Ta", "Ta", "Ta", "Ta", "N", "N", "N", "N", "N", "N", "N", "N", "Ta", "Ta", "Ta", "Ta", "Ta", "Ta", "Ta", "Ta", "N", "N", "N", "N", "N", "N", "N", "N", "Ta", "Ta", "Ta", "Ta", "Ta", "Ta", "Ta", "Ta", "N", "N", "N", "N", "N", "N", "N", "N", "Ta", "Ta", "Ta", "Ta", "Ta", "Ta", "Ta", "Ta", "N", "N", "N", "N", "N", "N", "N", "N", "O", "O"], "positions": [[2.194, 4.387, 2.0], [4.387, 6.581, 2.0], [2.194, 0.0, 2.0], [4.387, 2.194, 2.0], [6.581, 4.387, 2.0], [0.0, 6.581, 2.0], [6.581, 0.0, 2.0], [0.0, 2.194, 2.0], [4.387, 4.387, 2.0], [6.581, 6.581, 2.0], [4.387, 0.0, 2.0], [6.581, 2.194, 2.0], [0.0, 4.387, 2.0], [2.194, 6.581, 2.0], [0.0, 0.0, 2.0], [2.194, 2.194, 2.0], [4.387, 4.387, 4.194], [6.581, 6.581, 4.194], [4.387, 0.0, 4.194], [6.581, 2.194, 4.194], [0.0, 4.387, 4.194], [2.194, 6.581, 4.194], [0.0, 0.0, 4.194], [2.194, 2.194, 4.194], [6.581, 4.387, 4.194], [0.0, 6.581, 4.194], [6.581, 0.0, 4.194], [0.0, 2.194, 4.194], [2.194, 4.387, 4.194], [4.387, 6.581, 4.194], [2.194, 0.0, 4.194], [4.387, 2.194, 4.194], [6.445, 4.554, 6.444], [0.107, 6.492, 6.474], [6.445, 0.167, 6.444], [0.107, 2.104, 6.474], [2.141, 4.49, 6.505], [4.512, 6.501, 6.423], [2.141, 0.103, 6.505], [4.512, 2.114, 6.423], [-0.105, 4.275, 6.375], [2.326, 6.698, 6.405], [-0.105, -0.112, 6.375], [2.325, 2.311, 6.405], [4.306, 4.317, 6.516], [6.71, 6.767, 6.389], [4.306, -0.07, 6.516], [6.71, 2.38, 6.389], [0.056, 4.412, 8.443], [2.14, 6.59, 8.467], [0.056, 0.025, 8.443], [2.14, 2.203, 8.467], [4.396, 4.393, 9.151], [6.619, 6.553, 8.434], [4.395, 0.006, 9.151], [6.619, 2.166, 8.434], [2.251, 4.407, 8.747], [4.402, 6.588, 8.616], [2.251, 0.02, 8.747], [4.402, 2.201, 8.616], [6.57, 4.37, 8.654], [-0.004, 6.616, 8.864], [6.57, -0.017, 8.654], [-0.004, 2.229, 8.864], [4.441, 4.391, 10.873], [4.441, 0.004, 10.874]], "held_atoms": [0, 1, 2, 3, 4, 5, 6, 7, 8, 9, 10, 11, 12, 13, 14, 15, 16, 17, 18, 19, 20, 21, 22, 23, 24, 25, 26, 27, 28, 29, 30, 31], "kicked_atoms": [64], "direction_of_the_kick": [0, 0, 1], "moves_of_over_0.2_Å_by_the_end_of_the_trial_at_9.244_eV": {"O 64": [-0.04, 0.01, 2.86]}}, "notes_on_the_results": {"doubts": ["r²SCAN gives this metal's slab magnetic moments, which the real one probably lacks."]}, "run_times": ["r²SCAN relaxation in VASP (66 atoms): 3,219 s on 32 vCPUs (Intel Xeon).", "single point in VASP (r²SCAN), 7 runs (65 to 66 atoms): 688 to 1,946 s each on 32 vCPUs (AMD EPYC, Intel Xeon).", "single points of a free atom or molecule in VASP, in several spin states (r²SCAN) (1 atoms): 37 s on 16 vCPUs (AMD EPYC).", "a leg of a r²SCAN trajectory in VASP, 8 runs (66 atoms): 3,479 to 11,378 s each on 32 vCPUs (AMD EPYC, Intel Xeon).", "single points in VASP (r²SCAN, r²SCAN+rVV10, PBEsol, RPBE), 2 runs (65 to 66 atoms): 979 to 1,306 s each on 32 vCPUs (AMD EPYC).", "single points of a free atom or molecule in VASP, in several spin states (r²SCAN, r²SCAN+rVV10, PBEsol, RPBE) (1 atoms): 45 s on 16 vCPUs (AMD EPYC).", "r²SCAN single point in VASP, with Bader's charges by critic2 (66 atoms): 1,247 s on 32 vCPUs (AMD EPYC)."]}